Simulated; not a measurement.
{"formula": "Pb2SeS", "space_group": "R-3m", "property": "spin–orbit splittings at the band edges", "method": {"name": "r²SCAN with spin–orbit coupling", "program": "dft", "known_error": "In our tests on 11 semiconductors with no atom heavier than tellurium, r²SCAN's split-off energies were typically 5% under the measured ones (in Carrier and Wei, arXiv:cond-mat/0403409), while its gaps are usually too narrow, and its spin splittings have had only one test against measurement (Sakano et al., arXiv:1205.3005)."}, "notes": ["The bands, and so the gap, were made self-consistent with spin–orbit coupling, with no atom moved.", "The crystal has an inversion, which with time reversal keeps every level twofold, so no band's spins are split.", "Coordinates of k are in the reciprocal axes of the conventional cell.", "The remaining notes are on the crystal's structure and ground state.", "The ground state's two gaps alone don't show whether spin–orbit coupling has inverted the bands.", "Without spin–orbit coupling, the gap in r²SCAN+rVV10 of a compound of Pb, Bi or Po can be far wider than the real one, as it is in PbTe and Bi₂Te₃.", "With spin–orbit coupling a gap in r²SCAN+rVV10 is usually too narrow, unless the bands are inverted, so it needn't be nearer the real one than the gap without."], "caution": "Some of these results are doubtful; see the notes after them.", "structure": {"cell": {"a": 4.272, "c": 20.928}, "sites": [["Pb", "6c", 0, 0, 0.2469], ["Se", "3a", 0, 0, 0], ["S", "3b", 0, 0, 0.5]], "relaxed_in": "r²SCAN+rVV10", "starting_structure": "a calculated one from the Materials Project"}, "values": {"r²SCAN_gap_without_the_coupling_eV": 0.61, "r²SCAN_gap_with_the_coupling_eV": 0.09, "valence_top_at": "Γ", "conduction_bottom_at": "zone-boundary point k = (0, 0.5, 1)", "valence_spin_splitting_meV": 0, "valence_spin_splitting_coefficient_α_eV_Å": 0, "conduction_spin_splitting_meV": 0, "conduction_spin_splitting_coefficient_α_eV_Å": 0}, "measured": ["Measured on PbS0.5Se0.5 (alloy, Fm-3m): band gap 0.33 eV (300 K)."], "ground_state": {"method": "r²SCAN+rVV10", "program": "dft", "energy_above_hull_meV_per_atom": 4, "magnetic_order": "none"}, "notes_on_the_results": {"notes": ["In so narrow a gap the coupling may have inverted the bands, which this calculation doesn't check.", "Without the coupling, neither edge is a threefold level that lies clear of the other bands, so no split-off energy is given.", "The remaining notes are on the crystal's structure and ground state.", "Learned potentials relaxed some other structures of this formula and put them higher, and DFT didn't calculate them, so one may still be lower."]}, "run_times": {"this_property": ["r²SCAN single point, 2 runs (4 atoms): 3 s (108 k-points) and 5 s (392 k-points) on 4 vCPUs.", "r²SCAN single point with band energies, 3 runs (4 atoms, 242 k-points): from 4 s (bands at 19 k-points) to 8 s (bands at 150 k-points) on 4 vCPUs (Intel Xeon), summing to 19 s.", "r²SCAN+SOC single point with band energies (4 atoms, 196 k-points, with a search for the band edges over many further k-points): 7 s on 16 vCPUs (AMD EPYC).", "Together these used 3.7 vCPU-minutes."]}}